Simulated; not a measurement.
{"formula": "NiPd4Al", "space_group": "Cmmm", "property": "surface energy and work function", "of": {"face": "(1 1 0)", "terminations": ["half a plane of Pd, with Ni at 0.57 Å beneath it as cut", "half a plane of Pd, with Pd at 0.71 Å and Al at 1.29 Å beneath it as cut"]}, "method": {"name": "r²SCAN on a slab", "program": "dft", "known_error": "In our r²SCAN tests on four faces of Fe and Ni, work functions were 0.25 to 1.0 eV too low, and Fe's mean surface energy matched measurement; other magnets' are untested."}, "notes": ["The slab was started in the crystal's magnetic order, and no other was tried at the face.", "The surface stress is rough: in our test on one face of a metal, it went from 0.8 to 1.9 N/m with the mesh and the thickness.", "The moments are sizes, for each element's outermost atoms, however deep those lie. Each is within a sphere whose radius is about 0.4 of its atom's shortest bond, so a change in that bond at the face changes the value by that alone.", "The cut leaves half of one plane on each side, and a face that ends in a whole plane can have very different values.", "The cut breaks 31.3 Pd–Pd (2.82 to 2.83 Å), 13.4 Ni–Pd (2.57 Å), 8.9 Ni–Al (2.82 Å) and 8.9 Pd–Al (2.57 Å) bonds per nm², for the two new faces together.", "The slab's two sides differ, so its energy and stress are their means, and any pair of numbers is in the order of the terminations.", "The slab is bare and stoichiometric. A learned potential (PET-OMat) chose its cut and starting positions, from which r²SCAN relaxed it, with its middle held. A reconstruction may have been missed, and no other thickness was tried.", "The remaining notes are on the crystal's structure and ground state.", "r²SCAN can give a metal moments that are too large, or that the real one lacks, and can choose the wrong order."], "structure": {"cell": {"a": 3.989, "b": 10.472, "c": 3.994}, "sites": [["Ni", "2a", 0, 0, 0], ["Pd", "4i", 0, 0.3456, 0], ["Pd", "4j", 0, 0.1541, 0.5], ["Al", "2c", 0.5, 0, 0.5]], "relaxed_in": "r²SCAN", "starting_structure": "a calculated one from the Alexandria database", "slab": {"atoms": 72, "thickness_A": 11.2, "surface_cell": {"a": 7.99, "b": 11.21, "gamma": 90.0}}}, "values": {"mean_surface_energy_J_per_m2": 1.88, "work_function_eV": [4.52, 4.57], "mean_tensile_surface_stress_averaged_over_directions_N_per_m": 1.4, "outer_atoms_move_out_from_slab_middle_A": [{"Pd": -0.21}, {"Pd": -0.17}], "moment_within_spheres_of_topmost_atoms_μB": [{"Ni": 1.15}, {"Ni": 0.92}], "their_moment_within_spheres_in_the_crystal_μB": [{"Ni": 0.89}, {"Ni": 0.89}]}, "ground_state": {"method": "r²SCAN", "program": "dft", "energy_above_hull_meV_per_atom": 6, "magnetic_order": "antiferromagnetic"}, "notes_on_the_results": {"notes": ["Another cut of this face gives 1.83 J/m², as the mean of its two sides."]}, "run_times": {"this_property": ["The learned potential PET-OMat, first guess at the structure, which DFT may not use (12 atoms): 7 s on 4 vCPUs (Intel Xeon).", "The learned potential PET-OMat, screening and relaxations of candidate slabs, 3 runs (at most 96 atoms): from 38 s (1 face) to 2.1 min (13 faces) on 16 vCPUs, summing to 4.0 min.", "r²SCAN relaxation in a fixed cell, 4 runs (spin-polarised, cell with vacuum): from 46 s (12 atoms, 100 k-points, 4 steps) to 4.5 min (36 atoms, 40 k-points, 4 steps) on 16 vCPUs, summing to 11 min.", "r²SCAN single point, 2 runs (12 atoms, spin-polarised): 94 s (1,372 k-points) and 1.8 min (196 k-points, cell with vacuum) on 4 vCPUs (Intel Xeon 6975P-C).", "r²SCAN single point, 6 runs (spin-polarised): from 23 s (12 atoms, 1,428 k-points) to 15 min (72 atoms, 35 k-points, cell with vacuum) on 16 vCPUs, summing to 25 min.", "Together these used 11 vCPU-hours.", "These runs were for 4 cuts of its faces together."]}}